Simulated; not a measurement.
{"formula": "YRuB2", "space_group": "Pnma", "property": "a calculation that gave no result", "of": {"calculation": "a search for hops corrected by DFT", "settings": {"ion": "B", "by": "interstitial", "directions": 1}}, "method": {"name": "a search for hops corrected by DFT, for the crystal as relaxed in r²SCAN", "program": "UPET 0.3.1, and the DFT code"}, "structure": {"cell": {"a": 5.9, "b": 5.308, "c": 6.353}, "sites": [["Y", "4c", 0.0106, 0.25, 0.1635], ["Ru", "4c", 0.1814, 0.25, 0.682], ["B", "8d", 0.1304, 0.5847, 0.4608]], "relaxed_in": "r²SCAN", "starting_structure": "a calculated one from the Materials Project"}, "ground_state": {"method": "r²SCAN", "program": "dft", "energy_above_hull_meV_per_atom": 2, "magnetic_order": "none"}, "notes_on_the_results": {"notes": ["No barrier is given for interstitial B, since DFT didn't settle the saddle in 10 steps from the learned potential's structure. The search ran in the learned potential PET-OMat, in a supercell of 64 atoms that repeats every 10.2 Å, with the crystal's lattice held. The interstitial is neutral, since the crystal is a metal. As the potential relaxes it in this supercell, without DFT, the interstitial can rest in several forms. Form A is at (0.06, 0.75, 0.23), with 2 B at 1.80 Å and 2 Ru at 1.87 Å. Form B, which is 0.69 eV higher, is at (0.11, 0.25, 0.45), with 4 B at 1.71 to 1.76 Å and 1 Ru at 1.94 Å. Form C, which is 0.89 eV higher, is at (0.30, 0.03, 0.43), with 1 B at 1.60 Å and 2 Ru at 1.97 to 2.04 Å. Form D, which is 1.04 eV higher, is at (0.16, 0.55, 0.18), with 2 B at 1.79 Å and 1 Ru at 1.88 Å. Energies are counted from the interstitial's lowest form, and the potential's values, in the same supercell, are in brackets. Those values, all of the potential's other figures below and the lengths of the hops come from structures that the potential relaxed and DFT didn't. The interstitial's hops calculated in r²SCAN are one from form A to form D, of 1.26 Å, with its saddle at 1.48 eV (1.19); one from form A to form C, in which 2 atoms move together, by 1.78 and 1.18 Å, at 1.75 eV (1.41); one from form C to form D, in which 2 atoms move together, by 2.91 and 1.18 Å, at 1.79 eV (1.60); one from form A to form B, in which 2 atoms move together, by 1.78 and 1.75 Å, at 1.79 eV (1.42); one from form D to form D, in which 2 atoms move together, by 1.97 and 1.83 Å, at 1.83 eV (1.59); one from form B to form C, in which 2 atoms move together, by 1.75 and 1.18 Å, at 1.84 eV (1.34); one from form C to form D, in which 2 atoms move together, by 2.64 and 1.83 Å, at 2.29 eV (1.60). DFT's steps broke off before they had settled the saddle at 2.29 eV, so that energy is only the last step's, and is no result. The potential's own energies, on structures that it relaxed and DFT didn't, give 1.59 eV in this supercell. Taken as they stand, DFT's give a path along a at 1.79 eV. That figure comes from a run that broke down, so it is no result. Within one search, any second potential only recalculates the energies, with no atom moved, and its figures aren't given here."]}, "run_times": {"this_calculation": ["The learned potential PET-MAD, relaxations and nudged elastic bands for an interstitial's hops, then single points of the smaller cell in PET-OMat (65 atoms, at least 23 paths, minima and saddles relaxed again with 257 atoms): 4.4 h on 16 vCPUs (AMD EPYC).", "The learned potential PET-OMat, relaxations and nudged elastic bands for an interstitial's hops, then single points of the smaller cell in PET-MAD (65 atoms, at least 34 paths, minima and saddles relaxed again with 257 atoms): 3.4 h on 16 vCPUs (AMD EPYC).", "The learned potential PET-OMat, finite-difference Hessian to precondition DFT's steps, 8 runs (65 atoms): 28 to 46 s each on 4 vCPUs, summing to 4.6 min.", "r²SCAN single point, 41 runs (65 atoms, 72 k-points): 80 s to 3.3 min each on 16 vCPUs (Intel Xeon), summing to 89 min.", "Together these used 148 vCPU-hours."]}}